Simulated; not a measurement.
{"formula": "Ba2MgMoO6", "space_group": "Fm-3m", "property": "point defect", "of": {"defect": "Li on Mg's site"}, "method": {"name": "HSE06 supercell at one k-point, with the atoms held where r²SCAN left them after a search in PBEsol, and corrected for its size", "program": "VASP 6.6.1, with our DFT code for the band gap and the permittivities, and pydefect 0.10.1 for the correction"}, "notes": ["Only the nearest neighbours are listed, so longer bonds may be left out.", "In such a compound of Mo, HSE06's gap may be too wide as well as too narrow, and the levels' depths err with it.", "The remaining notes are on the crystal's structure and ground state.", "The gap in r²SCAN is typically 20 to 30% too narrow, by our tests."], "caution": "Some of these results are doubtful; see the notes after them.", "values": {"host_band_gap_eV": 3.46, "stable_charges": null, "transition_levels": [{"charges": "+2/-1", "above_valence_band_eV": null, "below_conduction_band_eV": null}]}, "structure": {"cell": {"a": 8.098}, "sites": [["Ba", "8c", 0.25, 0.25, 0.25], ["Mg", "4a", 0, 0, 0], ["Mo", "4b", 0.5, 0.5, 0.5], ["O", "24e", 0.2618, 0, 0]], "relaxed_in": "r²SCAN", "starting_structure": "a calculated one from the Materials Cloud three-dimensional crystals database, as copied in the data set Massive Atomic Diversity"}, "ground_state": {"method": "r²SCAN", "program": "our DFT code", "energy_above_hull_meV_per_atom": 0, "magnetic_order": "none"}, "notes_on_the_results": {"notes": ["Charges from +3 to −1 were calculated, in a supercell of 60 atoms whose images lie 9.9 Å apart. There, at one mean-value k-point, away from Γ, VASP relaxed 15 defect structures with PBEsol, and then, with r²SCAN, the best at each charge that the defect held. A relaxation stops, often at its first step in the second functional, once it is predicted to gain under 4 meV more in the first or 8 meV in the second, and that gain is counted. One that runs out of steps may have up to 50 meV left. The size correction (after Kumagai and Oba) uses a static permittivity of 23.", "VASP then ran HSE06 on four of the defect's structures and on the perfect cell, with the atoms held. Those are the states that were stable in r²SCAN or might become so, and the hybrid hasn't tested any other charge. The valence-band top is the perfect cell's highest level, moved by r²SCAN's step from its k-point to the true top, and the gap of 3.5 eV is HSE06's by our DFT code.", "The study in r²SCAN has these doubts. The closed shell at a charge of +1 came out unstable beside a stable open one, from whose structure it wasn't started. So a lower form or spin of it may have been missed, and its energy and levels aren't settled. The hybrid ran only on its structures, so a level beside a charge of +1 isn't settled here either.", "As the Fermi level rises through the gap, the defect's charge seems to go from +2 to −1. (+2/−1) isn't settled, and came out 0.96 eV above the valence-band top and 2.49 eV below the conduction-band bottom. It takes more than one electron at once (negative U), and there the charge +1 lies 0.49 eV higher and 0 lies 0.42 eV higher.", "Counting from the valence-band top, the study from r²SCAN's energies, in the same gap, has (+2/−1) at 0.81 eV. Not all of that study's levels are settled.", "At a charge of −1, it has 6 O at 2.14 to 2.19 Å, where Mg had 6 O at 2.12 Å. At a charge of +2, with one unpaired electron and 89% of the atoms' spin on two O, it has 6 O at 1.89 to 2.28 Å, where Mg had 6 O at 2.12 Å, and lies 0.4 Å off the site, and one O atom has moved 1.6 Å off its site, and two O have formed a bond of 1.35 Å.", "At a charge of +2, HSE06 leaves a force of 2.0 eV/Å, net of any in the perfect cell, on an atom, so that state might gain up to some tenths of an eV by relaxing."], "on_the_method": {"known_error": "Only two deep acceptors' levels were checked, which were 0.06 and 0.13 eV deeper than measured."}}, "run_times": {"this_property": ["Our DFT code, r²SCAN single point (10 atoms, 4×4×4 k-mesh): 5 s on 4 vCPUs (AMD EPYC).", "Our DFT code, HSE06 single point (10 atoms, 4×4×4 k-mesh): 8 s on 16 vCPUs (AMD EPYC).", "Our DFT code, r²SCAN single point with band energies (10 atoms, 5×5×5 k-mesh, bands at 4 k-points): 6 s on 4 vCPUs (Intel Xeon).", "Our DFT code, r²SCAN DFPT Γ-point phonons, permittivity and Born charges with their ground state (10 atoms, 5×5×5 k-mesh, further k-points of its own for the field's response): 22 s on 16 vCPUs (Intel Xeon).", "pydefect, finite-size charge corrections, 23 runs: 1 to 4 s each on 4 vCPUs, summing to 48 s.", "Its runs, timed or not, include those on the perfect crystal, and the semilocal search for the defect's structures."]}}